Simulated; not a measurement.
{"formula": "Ca2V2O7", "space_group": "P-1", "property": "phonon spectrum", "method": {"name": "harmonic phonons by finite displacements in r²SCAN", "program": "The DFT code for the forces and phonopy 4.13 for the interpolation, with our own scripts for the force constants and sums", "known_error": "In our tests of r²SCAN on insulators without moments, the highest optical frequency at Γ, without any longitudinal shift, was typically 1.3% from the measured one (91 crystals) and the entropy at 298 K 1.2% (62), with nine in ten within about 6 and 4%, but one soft polar mode was 30% too low."}, "notes": ["The force constants are from frozen waves at 8 distinct wavevectors, on a superlattice that is at least 13 Å across.", "The LO–TO splitting is from Born charges and ε∞ found by perturbation theory with r²SCAN.", "The optical frequencies at Γ are without the shift of the longitudinal modes.", "The sums over the modes are given whether or not the crystal survives to each temperature, and leave out anharmonicity and thermal expansion.", "An instability between the calculated wavevectors could be missed, as could a weak one to a uniform strain.", "The Debye temperature is that of a Debye spectrum with the same mean frequency, and can lie far from the usual one, which rests on the sound waves.", "The dispersion's lines are in the reciprocal axes of the conventional cell, and run from Γ up to the wave that doubles the primitive cell. A point with * is interpolated, which is least sure for the lowest branches, and can make a real mode imaginary. At ζ = 0 the longitudinal modes have their shift for that direction.", "Wavevectors q are in the reciprocal axes of the conventional cell.", "The remaining notes are on the crystal's structure and ground state.", "In our tests on thirteen oxides of pentavalent V, the gap in r²SCAN was from 13% narrower than the measured one to 30% wider, and more often wider."], "values": {"has_imaginary_modes": false, "highest_frequency_cm-1": 991, "optical_frequencies_at_gamma_cm-1": [63, 75, 85, 116, 121, 139, 142, 148, 162, 163, 168, 173, 176, 177, 191, 194, 201, 216, 218, 223, 224, 234, 246, 248, 255, 264, 280, 286, 292, 295, 306, 315, 330, 339, 340, 353, 364, 381, 384, 386, 400, 408, 409, 415, 424, 450, 454, 539, 572, 657, 714, 770, 777, 795, 797, 826, 863, 865, 869, 886, 886, 931, 945], "highest_longitudinal_frequency_at_gamma_cm-1": 990, "frequencies_at_zone_boundary_cm-1": {"q = (1/2, 0, 0)": [52, 71, 85, 94, 99, 102, 110, 132, 136, 144, 146, 156, 157, 164, 170, 171, 182, 190, 192, 211, 212, 219, 219, 232, 234, 244, 246, 250, 259, 260, 277, 294, 302, 310, 331, 346, 350, 352, 358, 366, 380, 389, 396, 403, 408, 409, 419, 425, 450, 451, 543, 592, 671, 715, 767, 780, 825, 826, 829, 867, 870, 875, 886, 924, 932, 943], "q = (0, 1/2, 0)": [56, 58, 62, 84, 93, 102, 110, 127, 144, 148, 156, 160, 160, 173, 175, 177, 185, 203, 205, 206, 214, 224, 225, 234, 238, 241, 243, 259, 265, 279, 281, 296, 304, 306, 317, 335, 342, 351, 356, 371, 382, 384, 387, 394, 402, 409, 409, 412, 454, 462, 538, 595, 655, 715, 781, 786, 796, 800, 852, 861, 871, 879, 885, 900, 945, 981], "q = (1/2, 1/2, 0)": [58, 87, 100, 113, 114, 117, 119, 132, 136, 139, 155, 158, 163, 166, 173, 187, 188, 194, 194, 200, 215, 216, 219, 229, 229, 243, 245, 246, 269, 273, 278, 291, 300, 309, 324, 330, 347, 358, 361, 368, 386, 387, 390, 393, 401, 408, 410, 433, 442, 457, 541, 574, 676, 713, 766, 782, 796, 828, 840, 848, 872, 875, 892, 920, 942, 962], "q = (0, 0, 1/2)": [61, 64, 77, 92, 95, 116, 130, 138, 142, 145, 156, 157, 157, 164, 173, 179, 179, 183, 197, 199, 203, 209, 209, 233, 238, 249, 256, 258, 271, 279, 296, 296, 302, 308, 318, 330, 341, 344, 358, 371, 387, 390, 390, 395, 403, 408, 414, 415, 448, 449, 540, 570, 693, 714, 775, 775, 788, 816, 843, 869, 871, 880, 884, 900, 946, 954], "q = (1/2, 0, 1/2)": [67, 79, 90, 101, 112, 116, 119, 131, 138, 144, 145, 151, 163, 163, 169, 172, 177, 186, 191, 194, 206, 217, 221, 234, 244, 248, 255, 261, 266, 271, 285, 286, 301, 310, 329, 341, 345, 350, 361, 373, 378, 380, 390, 394, 412, 413, 416, 427, 449, 456, 540, 604, 648, 722, 767, 775, 803, 812, 840, 864, 871, 878, 886, 912, 940, 952], "q = (0, 1/2, 1/2)": [80, 81, 102, 109, 111, 129, 132, 138, 143, 146, 151, 156, 161, 162, 175, 180, 188, 191, 196, 204, 206, 214, 216, 230, 230, 236, 240, 267, 268, 271, 292, 297, 298, 309, 328, 340, 344, 353, 366, 369, 380, 384, 385, 393, 400, 408, 417, 418, 446, 454, 541, 572, 670, 716, 786, 790, 795, 796, 822, 854, 867, 877, 914, 920, 928, 970], "q = (1/2, 1/2, 1/2)": [83, 98, 102, 114, 115, 117, 129, 131, 141, 144, 148, 156, 164, 165, 173, 177, 188, 188, 199, 202, 211, 213, 220, 229, 238, 244, 251, 255, 267, 282, 284, 286, 290, 294, 329, 336, 348, 362, 363, 378, 378, 387, 391, 394, 396, 411, 422, 432, 441, 467, 541, 575, 651, 720, 773, 784, 795, 809, 824, 863, 871, 881, 886, 895, 947, 976]}, "dispersion_cm-1": {"(ζ, 0, 0)": {"ζ = 0": [0, 0, 0, 66, 75, 85, 116, 121, 139, 142, 149, 162, 163, 168, 175, 177, 183, 191, 198, 201, 218, 222, 224, 234, 246, 248, 255, 256, 272, 280, 286, 295, 301, 311, 330, 338, 339, 345, 356, 364, 384, 385, 386, 400, 408, 409, 424, 431, 452, 454, 539, 612, 714, 719, 774, 777, 797, 817, 826, 863, 869, 871, 886, 929, 939, 945], "ζ = 1/4*": [41, 46, 59, 85, 101, 105, 112, 122, 133, 140, 147, 154, 158, 163, 166, 177, 185, 190, 194, 207, 208, 221, 225, 231, 239, 249, 250, 257, 269, 272, 283, 295, 300, 308, 333, 342, 347, 349, 352, 364, 380, 389, 391, 398, 406, 415, 423, 428, 449, 452, 540, 605, 690, 716, 766, 780, 817, 822, 827, 866, 871, 872, 885, 926, 934, 946], "ζ = 1/2": [52, 71, 85, 94, 99, 102, 110, 132, 136, 144, 146, 156, 157, 164, 170, 171, 182, 190, 192, 211, 212, 219, 219, 232, 234, 244, 246, 250, 259, 260, 277, 294, 302, 310, 331, 346, 350, 352, 358, 366, 380, 389, 396, 403, 408, 409, 419, 425, 450, 451, 543, 592, 671, 715, 767, 780, 825, 826, 829, 867, 870, 875, 886, 924, 932, 943]}, "(0, ζ, 0)": {"ζ = 0": [0, 0, 0, 64, 75, 85, 120, 121, 139, 142, 149, 162, 164, 168, 173, 177, 186, 191, 196, 201, 217, 222, 224, 228, 234, 246, 255, 256, 269, 280, 286, 295, 301, 311, 330, 339, 340, 352, 359, 364, 384, 385, 390, 400, 409, 409, 417, 424, 452, 454, 539, 592, 658, 714, 777, 794, 796, 797, 859, 863, 869, 877, 886, 887, 945, 979], "ζ = 1/4*": [32, 36, 62, 75, 92, 94, 117, 124, 130, 144, 149, 161, 168, 172, 174, 180, 182, 190, 198, 209, 215, 222, 225, 230, 238, 243, 252, 256, 266, 281, 285, 291, 303, 311, 324, 337, 343, 349, 354, 370, 382, 385, 388, 401, 401, 410, 413, 418, 451, 460, 539, 594, 656, 714, 778, 790, 795, 799, 857, 860, 871, 875, 887, 895, 945, 980], "ζ = 1/2": [56, 58, 62, 84, 93, 102, 110, 127, 144, 148, 156, 160, 160, 173, 175, 177, 185, 203, 205, 206, 214, 224, 225, 234, 238, 241, 243, 259, 265, 279, 281, 296, 304, 306, 317, 335, 342, 351, 356, 371, 382, 384, 387, 394, 402, 409, 409, 412, 454, 462, 538, 595, 655, 715, 781, 786, 796, 800, 852, 861, 871, 879, 885, 900, 945, 981]}, "(0, 0, ζ)": {"ζ = 0": [0, 0, 0, 66, 75, 85, 117, 121, 139, 143, 149, 162, 164, 168, 174, 176, 177, 191, 194, 201, 218, 223, 224, 234, 241, 246, 255, 264, 280, 285, 286, 295, 301, 307, 317, 330, 339, 340, 355, 364, 381, 384, 390, 400, 408, 409, 422, 424, 450, 454, 539, 575, 695, 714, 776, 777, 796, 797, 849, 863, 869, 869, 886, 914, 945, 955], "ζ = 1/4*": [35, 51, 67, 80, 95, 98, 113, 125, 139, 144, 145, 154, 158, 171, 174, 179, 187, 190, 194, 197, 205, 215, 220, 238, 241, 243, 257, 269, 272, 281, 291, 295, 301, 308, 318, 331, 340, 341, 357, 367, 382, 388, 393, 398, 404, 410, 417, 420, 449, 452, 540, 572, 694, 714, 775, 776, 789, 810, 845, 867, 869, 875, 884, 909, 945, 955], "ζ = 1/2": [61, 64, 77, 92, 95, 116, 130, 138, 142, 145, 156, 157, 157, 164, 173, 179, 179, 183, 197, 199, 203, 209, 209, 233, 238, 249, 256, 258, 271, 279, 296, 296, 302, 308, 318, 330, 341, 344, 358, 371, 387, 390, 390, 395, 403, 408, 414, 415, 448, 449, 540, 570, 693, 714, 775, 775, 788, 816, 843, 869, 871, 880, 884, 900, 946, 954]}}, "density_of_states": {"bin_width_cm-1": 50, "percent_of_modes": [0, 5, 11, 13, 11, 9, 7, 10, 7, 2, 2, 1, 0, 1, 2, 4, 3, 6, 3, 1]}, "mean_frequency_cm-1": 385, "mean_frequency_by_element_cm-1": {"Ca": 202, "V": 400, "O": 433}, "debye_temperature_of_the_mean_frequency_K": 739, "widest_gap_cm-1": 71, "branch_groups": [{"branches": 48, "range_cm-1": [0, 434], "kinetic_energy_percent": {"O": 58, "Ca": 25, "V": 17}}, {"branches": 2, "range_cm-1": [441, 467], "kinetic_energy_percent": {"O": 89}}, {"branches": 1, "range_cm-1": [538, 543], "kinetic_energy_percent": {"O": 95}}, {"branches": 1, "range_cm-1": [570, 634], "kinetic_energy_percent": {"O": 80, "V": 19}}, {"branches": 2, "range_cm-1": [648, 738], "kinetic_energy_percent": {"O": 79, "V": 20}}, {"branches": 12, "range_cm-1": [763, 991], "kinetic_energy_percent": {"O": 75, "V": 25}}], "zero_point_energy_meV_per_atom": 71.7, "vibrational_free_energy_meV_per_atom": {"50 K": 71, "100 K": 70, "200 K": 61, "298 K": 45, "600 K": -41, "1000 K": -208}, "vibrational_entropy_J_per_K_mol_atoms": {"50 K": 1.1, "100 K": 4.7, "200 K": 12.7, "298 K": 19.4, "600 K": 34.0, "1000 K": 46.0}, "isochoric_heat_capacity_J_per_K_mol_atoms": {"50 K": 2.7, "100 K": 8.1, "200 K": 14.9, "298 K": 18.5, "600 K": 22.7, "1000 K": 24.1}, "isochoric_specific_heat_at_298_K_J_per_g_K": 0.692, "mean_on_site_force_constant_N_per_m": {"Ca": 114, "V": 736, "O": 242}, "rms_displacement_along_one_axis_at_298_K_Å": {"Ca": 0.096, "V": 0.075, "O": 0.102}, "rms_displacement_along_one_axis_at_0_K_Å": {"Ca": 0.051, "V": 0.039, "O": 0.062}, "rms_displacement_by_axis_at_298_K_Å": {"Ca": {"a": 0.094, "b": 0.104, "c": 0.096}, "V": {"a": 0.074, "b": 0.079, "c": 0.074}, "O": {"a": 0.099, "b": 0.11, "c": 0.102}}}, "measured": ["Measured: heat capacity 213.9 J/(mol K) (298 K).", "Measured: heat capacity 208.8 J/(mol K), or 18.98 J/(K·mol of atoms) (296.03 K).", "Measured: heat capacity 213.9 J/(mol K), or 19.445 J/(K·mol of atoms) (298 K).", "Measured: standard entropy 220.5 J/(mol K) (298 K).", "Measured: standard entropy 52.7 cal/(mol K) (298 K)."], "structure": {"cell": {"a": 6.662, "b": 6.943, "c": 7.023, "alpha": 85.81, "beta": 63.82, "gamma": 82.68}, "sites": [["Ca", "2i", 0.2361, 0.4482, 0.2375], ["Ca", "2i", 0.244, 0.841, 0.8292], ["V", "2i", 0.2246, 0.9493, 0.3447], ["V", "2i", 0.3021, 0.3334, 0.7338], ["O", "2i", 0.0384, 0.9044, 0.6299], ["O", "2i", 0.1403, 0.1807, 0.9213], ["O", "2i", 0.1555, 0.4464, 0.6037], ["O", "2i", 0.2546, 0.7862, 0.1711], ["O", "2i", 0.3643, 0.5061, 0.8604], ["O", "2i", 0.3885, 0.1295, 0.238], ["O", "2i", 0.4524, 0.8, 0.4364]], "relaxed_in": "r²SCAN", "starting_structure": "a calculated one from the Materials Project"}, "ground_state": {"method": "r²SCAN", "program": "dft", "energy_above_hull_meV_per_atom": 0, "magnetic_order": "none"}, "notes_on_the_results": {"notes": ["The zone's boundary is listed only where a wave doubles the cell. The softest mode there has 46% of its kinetic energy on Ca, 36% on O and 19% on V. Ca moves furthest."]}, "run_times": {"this_property": ["r²SCAN single point, 298 runs: from 8 s (22 atoms, 4×4×4 k-mesh) to 58 s (44 atoms, 32 k-points) on 16 vCPUs (AMD EPYC), summing to 1.8 h.", "r²SCAN DFPT permittivity and Born charges with their ground state (22 atoms, 36 k-points, further k-points of its own for the field's response): 14 s on 16 vCPUs (AMD EPYC).", "phonopy, phonon spectrum and thermal properties from given force constants (22 atoms): 10 s on 4 vCPUs (AMD EPYC).", "phonopy, phonon density of states from given force constants (22 atoms): 5 s on 4 vCPUs (AMD EPYC).", "phonopy, phonon dispersion from given force constants (22 atoms): 2 s on 4 vCPUs (AMD EPYC).", "Together these used 29 vCPU-hours."]}}